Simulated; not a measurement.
{"formula": "C17H13ClO6", "space_group": "P-1", "property": "band gap", "method": {"name": "HSE06, without phonons or spin–orbit coupling, but for the values that name the coupling", "program": "dft", "known_error": "In our tests on crystals of molecules or rare-gas atoms, HSE06's gap was 2 to 4.6 eV narrower than our G₀W₀'s and 3.8 narrower than one measured band gap, though 0.3 above one edge of absorption."}, "notes": ["Coordinates of k are in the reciprocal axes of the conventional cell."], "structure": {"cell": {"a": 6.86, "b": 9.028, "c": 11.692, "alpha": 79.39, "beta": 74.4, "gamma": 79.74}, "sites": [["C", "2i", 0.0117, 0.2325, 0.4217], ["C", "2i", 0.0292, 0.8456, 0.7616], ["C", "2i", 0.1334, 0.8243, 0.6307], ["C", "2i", 0.1416, 0.6175, 0.1973], ["C", "2i", 0.1802, 0.8726, 0.8277], ["C", "2i", 0.2353, 0.5652, 0.5957], ["C", "2i", 0.2457, 0.0332, 0.789], ["C", "2i", 0.3077, 0.4848, 0.1916], ["C", "2i", 0.3161, 0.6984, 0.6213], ["C", "2i", 0.3313, 0.077, 0.8827], ["C", "2i", 0.3605, 0.7487, 0.8181], ["C", "2i", 0.3639, 0.3967, 0.0989], ["C", "2i", 0.4096, 0.0629, 0.6727], ["C", "2i", 0.4143, 0.4524, 0.2809], ["C", "2i", 0.4202, 0.6628, 0.7233], ["C", "2i", 0.4409, 0.8601, 0.2945], ["C", "2i", 0.4729, 0.7187, 0.9051], ["H", "2i", 0.0369, 0.2571, 0.1912], ["H", "2i", 0.0961, 0.0608, 0.2356], ["H", "2i", 0.0666, 0.6342, 0.2896], ["H", "2i", 0.0989, 0.8689, 0.9223], ["H", "2i", 0.1072, 0.1144, 0.7866], ["H", "2i", 0.1712, 0.9324, 0.577], ["H", "2i", 0.2006, 0.722, 0.149], ["H", "2i", 0.281, 0.4189, 0.0294], ["H", "2i", 0.3513, 0.1351, 0.6001], ["H", "2i", 0.3671, 0.517, 0.3553], ["H", "2i", 0.4321, 0.7259, 0.5382], ["H", "2i", 0.4309, 0.7859, 0.978], ["H", "2i", 0.4954, 0.9585, 0.6396], ["O", "2i", 0.0492, 0.6154, 0.5668], ["O", "2i", 0.165, 0.1672, 0.448], ["O", "2i", 0.2695, 0.0615, 0.9892], ["O", "2i", 0.2901, 0.8107, 0.3563], ["O", "2i", 0.3098, 0.4354, 0.5933], ["O", "2i", 0.4936, 0.8554, 0.1725], ["Cl", "2i", 0.055, 0.4052, 0.8716]], "relaxed_in": "r²SCAN+rVV10", "starting_structure": "a measured one from the Crystallography Open Database"}, "values": {"band_gap_eV": 4.94, "gap_type": "indirect, but nearly direct", "valence_top_at": "zone-boundary point k = (0.5, 0.5, 0)", "conduction_bottom_at": "zone-boundary point k = (0, 0.5, 0.5)", "least_direct_gap_eV": 4.96, "least_direct_gap_at": "zone-boundary point k = (0, 0.5, 0.5)", "band_gap_with_spin_orbit_eV": 4.94}, "ground_state": {"method": "r²SCAN+rVV10", "program": "dft", "energy_above_hull_meV_per_atom": 214, "band_gap_eV": 4.01, "magnetic_order": "none"}, "notes_on_the_results": {"notes": ["Spin–orbit coupling doesn't change the gap in r²SCAN on this structure, and so is taken not to change HSE06's."]}, "run_times": {"this_property": ["HSE06 single point with band energies (74 atoms, 12 k-points, bands at 8 k-points): 23 s on 32 vCPUs (AMD EPYC).", "r²SCAN single point, 2 runs (74 atoms): 14 s (72 k-points) and 17 s (18 k-points) on 16 vCPUs.", "r²SCAN single point with band energies, 3 runs (74 atoms, 18 k-points): from 43 s (bands at 55 k-points) to 68 s (bands at 67 k-points) on 16 vCPUs (Intel Xeon), summing to 2.6 min.", "r²SCAN+SOC single point with band energies (74 atoms, 18 k-points, with a search for the band edges over many further k-points): 64 s on 16 vCPUs (Intel Xeon).", "Together these used 79 vCPU-minutes.", "Of these, the runs added for a study of the band edges with spin–orbit coupling (methods run: r²SCAN, r²SCAN+SOC) used 67 vCPU-minutes.", "A calculation may also rest on runs that weren't added for it."]}}